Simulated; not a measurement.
{"material": "amorphous SiO₂/largely crystalline HfO₂ with an oxide layer of 75% Mg and 25% Ge", "family": "dipole layers between amorphous silica and largely crystalline hafnia", "design": {"dopant": "Ge", "codopant": "Mg", "share": 75}, "added_cations_1e14_per_cm2": {"Ge": 1.81, "Mg": 5.44}, "method": "Learned potentials made this structure. NEP89 quenched the two films, and PET-MAD relaxed them, and then, with every mass set to 25 u, melted the middle of the stack at 5000 K, held it at 3200 K for 4.5 ps, cooled it to 1400 K in 9 ps and then to 100 K, and relaxed it. r²SCAN at 500 eV (PAW, Γ point, dipole correction) then relaxed it for up to 12 steps, towards 0.12 eV/Å. Atoms tagged 0 stayed where the potentials put them, and those tagged 2 moved as one body. The undoped stacks' and crystalline oxides' values were calculated beforehand in the DFT code, with the same PAW files. A threshold shift is the vacuum step of a blank, which is the same stack with a layer of HfO₂, less this stack's.", "check_against_measurements": "This method missed its check: for six elements, differences between mean shifts were 0.32 V off, where 0.25 was allowed and predicting no change gives 0.44. That supports a large change's direction, and not its size. The other quantities are unchecked. No measured shift was compared for Ge.", "limits": "There is no silicon channel, gate metal or fixed charge, and the layer was put at the interface by hand. The potentials have no explicit long-range electrostatics. PET-MAD's energies favour large dipoles more than r²SCAN's do, so it probably exaggerates differences between layers. The slab's free faces can set its gap. The melt's height is fixed by an assumed volume for each oxide, which the added thickness mostly repeats.", "note": "This is one small glass. Its step scatters from glass to glass by 0.6 to 1.2 V, depending on the layer, so only the mean of many is a prediction. A state's shares are as the DFT code divides it among the atoms, and another division would give other shares.", "zero_of_the_shifts": "The blank only adds HfO₂ to HfO₂, which should shift nothing, yet its vacuum step lies 0.26 ± 0.05 V from that of the stack with no layer, for an unknown cause. So the zero of these shifts is unsure by about that much, and those from the blank were mostly more negative than the measured ones.", "threshold_shift_of_all_cells_V": {"mean": -0.305, "standard_error": 0.086, "cells": 127, "mean_from_the_stack_with_no_layer": -0.042}, "r2SCAN": {"vacuum_step_hafnia_less_silica_eV": -0.726, "slab_gap_eV": 4.229, "highest_filled_state_shares": {"O": 0.96, "Si": 0.0, "Hf": 0.04, "Mg": 0.0, "Ge": 0.0}, "lowest_empty_state_shares": {"O": 0.49, "Si": 0.02, "Hf": 0.35, "Mg": 0.03, "Ge": 0.11}, "threshold_shift_V": -0.702, "largest_force_left_eV_per_angstrom": 0.196, "dopants": {"Ge": {"effective_coordination_number": 4.85, "oxygen_bond_angstrom": 1.831, "share_of_its_oxygens_on_Si": 0.2, "share_of_its_oxygens_on_Hf": 0.6}, "Mg": {"effective_coordination_number": 4.15, "oxygen_bond_angstrom": 2.029, "share_of_its_oxygens_on_Si": 0.57, "share_of_its_oxygens_on_Hf": 0.62}}, "Si_O_Si_bridges": 41, "oxygens_on_one_Si": 15, "O_O_bonds": 0}, "structure_from_the_learned_potentials": {"cell_angstrom": [10.5, 10.5, 28.0], "elements": "O Si Si Si O O O Si O O O Si Si O Si O Si Si Si O Si O O Si O O O Si Si O O O O O Si O O Si O O Si O O O O Si O O Si O O O O Si O Si O O O Si Si O O Si O O O O O O O O O O O O O O O Hf O O O Hf O O O Hf O O Hf O Hf O O O O Hf O O O Hf O O Hf O O Hf Hf Hf O O O Hf O Hf O O O O O Hf Hf Hf Hf O O O Hf Hf O O Hf O O O Hf Hf Hf O Hf O O O O O Mg Mg O Mg O O Mg O Ge Mg Mg O O Ge O O", "tags": "001111000001101110010001101001100011101001111100110101001111100011011110122121111112121212212111211222211221211221212212121221111222122211212221111111111111111111", "positions_angstrom": [[3.377, 3.662, 5.787], [4.443, 4.417, 6.771], [7.313, 6.73, 8.866], [0.967, 10.37, 12.834], [6.621, 10.027, 8.664], [7.849, 10.231, 15.078], [4.053, 10.207, 8.236], [3.452, 9.07, 7.233], [10.32, 10.194, 5.601], [0.429, 7.787, 6.884], [9.6, 4.135, 7.099], [6.07, 9.223, 11.839], [5.206, 10.397, 9.371], [0.727, 4.237, 5.144], [2.527, 2.977, 15.442], [1.95, 0.982, 12.09], [6.371, 9.615, 15.425], [1.226, 7.245, 8.233], [0.24, 4.218, 8.217], [1.074, 6.992, 12.208], [5.361, 7.169, 6.716], [0.87, 9.965, 8.056], [9.397, 2.346, 5.11], [7.883, 9.538, 9.55], [0.912, 1.334, 9.716], [4.699, 8.564, 6.329], [6.199, 2.146, 12.655], [9.644, 3.925, 5.512], [10.428, 0.563, 8.731], [3.74, 7.218, 13.029], [9.137, 0.001, 9.445], [4.219, 6.012, 6.648], [7.773, 5.666, 7.743], [6.551, 6.678, 5.724], [1.469, 2.118, 11.005], [5.303, 3.724, 10.668], [9.994, 3.768, 9.533], [0.819, 9.331, 6.556], [1.712, 1.536, 15.837], [2.749, 7.837, 8.071], [1.814, 3.294, 5.99], [8.262, 8.044, 9.053], [1.136, 3.738, 14.914], [1.954, 9.349, 13.647], [6.751, 9.416, 17.095], [0.086, 7.864, 11.25], [6.019, 4.172, 6.379], [0.948, 5.666, 8.329], [6.23, 2.465, 11.069], [5.506, 1.293, 10.134], [9.992, 1.498, 7.478], [7.462, 9.701, 11.121], [1.41, 1.772, 5.58], [3.879, 4.15, 9.931], [2.364, 9.515, 6.105], [7.235, 5.285, 6.234], [5.9, 10.154, 13.124], [2.658, 3.127, 10.532], [0.597, 7.748, 9.702], [9.316, 3.425, 10.949], [8.073, 6.049, 11.753], [4.112, 3.984, 8.296], [5.928, 7.349, 8.244], [10.37, 1.303, 5.896], [7.238, 6.002, 10.317], [0.076, 2.696, 11.709], [1.483, 3.366, 7.588], [6.054, 7.648, 12.048], [4.879, 9.339, 10.624], [7.88, 2.63, 10.761], [3.59, 5.66, 10.279], [8.346, 4.826, 5.117], [5.596, 8.234, 15.089], [3.398, 5.4, 21.072], [10.396, 0.149, 21.069], [6.974, 6.672, 17.345], [6.896, 7.927, 20.882], [8.805, 1.47, 19.19], [8.652, 6.784, 19.262], [10.478, 8.096, 18.748], [5.383, 1.505, 19.309], [8.865, 3.922, 18.776], [0.186, 9.434, 11.729], [10.397, 3.926, 22.458], [7.001, 4.139, 17.014], [8.646, 2.632, 22.829], [2.979, 3.993, 16.703], [1.647, 1.263, 21.352], [1.684, 9.278, 18.997], [5.146, 7.885, 22.838], [3.398, 3.925, 22.455], [8.375, 2.635, 14.406], [5.149, 1.262, 21.352], [1.296, 1.503, 19.11], [1.105, 3.888, 18.533], [8.599, 9.254, 18.84], [3.396, 2.674, 20.869], [8.589, 0.18, 17.41], [4.948, 3.976, 18.592], [1.651, 5.072, 22.889], [3.397, 0.147, 21.066], [8.647, 6.518, 21.369], [1.646, 2.632, 22.823], [5.242, 0.314, 15.561], [7.392, 4.392, 14.826], [8.647, 10.329, 22.886], [10.398, 5.402, 21.076], [6.851, 8.091, 18.801], [10.396, 9.182, 22.465], [10.302, 2.262, 15.037], [5.178, 6.717, 19.21], [5.147, 2.631, 22.824], [10.39, 2.677, 20.871], [5.091, 0.311, 17.698], [5.148, 5.071, 22.888], [1.708, 0.197, 17.505], [10.388, 7.929, 20.883], [8.644, 7.886, 22.844], [5.581, 5.338, 15.228], [6.896, 2.675, 20.87], [7.264, 5.704, 13.15], [8.646, 1.265, 21.355], [6.874, 2.872, 18.701], [5.149, 6.514, 21.366], [6.898, 3.924, 22.457], [5.1, 9.258, 19.002], [10.44, 9.734, 17.168], [3.605, 6.715, 17.165], [8.719, 5.555, 17.556], [3.397, 9.18, 22.461], [6.899, 5.4, 21.074], [1.648, 10.327, 22.883], [3.018, 3.138, 18.684], [5.146, 10.327, 22.884], [1.644, 7.886, 22.836], [8.649, 5.073, 22.89], [5.277, 5.494, 17.248], [3.358, 8.001, 18.798], [6.897, 9.18, 22.464], [3.418, 1.481, 17.717], [1.647, 6.515, 21.366], [6.898, 0.147, 21.069], [3.395, 7.925, 20.881], [2.021, 7.077, 15.141], [3.33, 9.449, 17.09], [9.08, 7.336, 11.622], [7.662, 0.956, 13.508], [4.308, 7.154, 11.127], [1.707, 6.803, 19.262], [5.604, 6.76, 13.779], [9.839, 1.914, 16.974], [10.398, 0.681, 13.764], [4.766, 1.254, 13.815], [9.077, 4.772, 11.757], [10.263, 2.711, 18.897], [3.675, 8.085, 15.7], [1.684, 5.77, 16.648], [10.437, 6.638, 17.334], [8.944, 5.179, 15.58], [2.103, 7.547, 13.49], [6.905, 1.425, 17.359], [3.683, 2.669, 14.431]]}, "structure_after_r2SCAN": {"cell_angstrom": [10.5, 10.5, 28.0], "elements": "O Si Si Si O O O Si O O O Si Si O Si O Si Si Si O Si O O Si O O O Si Si O O O O O Si O O Si O O Si O O O O Si O O Si O O O O Si O Si O O O Si Si O O Si O O O O O O O O O O O O O O O Hf O O O Hf O O O Hf O O Hf O Hf O O O O Hf O O O Hf O O Hf O O Hf Hf Hf O O O Hf O Hf O O O O O Hf Hf Hf Hf O O O Hf Hf O O Hf O O O Hf Hf Hf O Hf O O O O O Mg Mg O Mg O O Mg O Ge Mg Mg O O Ge O O", "tags": "001111000001101110010001101001100011101001111100110101001111100011011110122121111112121212212111211222211221211221212212121221111222122211212221111111111111111111", "positions_angstrom": [[3.377, 3.662, 5.787], [4.443, 4.417, 6.771], [7.321, 6.733, 8.844], [0.817, 10.447, 12.79], [6.62, 9.982, 8.586], [7.905, 10.123, 14.837], [4.053, 10.207, 8.236], [3.452, 9.07, 7.233], [10.32, 10.194, 5.601], [0.429, 7.787, 6.884], [9.6, 4.135, 7.099], [6.053, 9.122, 11.718], [5.244, 10.48, 9.288], [0.727, 4.237, 5.144], [2.532, 2.991, 15.106], [1.916, 0.966, 12.078], [6.36, 9.502, 14.947], [1.226, 7.245, 8.233], [0.24, 4.218, 8.217], [1.09, 7.06, 12.055], [5.361, 7.169, 6.716], [0.87, 9.965, 8.056], [9.397, 2.346, 5.11], [7.888, 9.511, 9.457], [0.897, 1.34, 9.72], [4.699, 8.564, 6.329], [6.178, 1.877, 12.388], [9.644, 3.925, 5.512], [10.428, 0.563, 8.731], [3.586, 7.402, 13.101], [9.114, 0.013, 9.416], [4.219, 6.012, 6.648], [7.773, 5.666, 7.743], [6.551, 6.678, 5.724], [1.485, 2.118, 10.999], [5.305, 3.776, 10.678], [10.01, 3.753, 9.518], [0.819, 9.331, 6.556], [1.594, 1.633, 15.497], [2.749, 7.837, 8.071], [1.814, 3.294, 5.99], [8.298, 8.033, 8.961], [1.235, 3.892, 14.612], [1.679, 9.4, 13.69], [6.699, 9.274, 16.708], [0.055, 7.94, 11.171], [6.019, 4.172, 6.379], [0.948, 5.666, 8.329], [6.25, 2.483, 10.912], [5.598, 1.461, 9.792], [9.992, 1.498, 7.478], [7.454, 9.594, 11.026], [1.41, 1.772, 5.58], [3.87, 4.15, 9.928], [2.364, 9.515, 6.105], [7.235, 5.285, 6.234], [6.096, 9.918, 13.108], [2.69, 3.087, 10.511], [0.567, 7.796, 9.642], [9.355, 3.456, 10.94], [8.161, 6.058, 11.684], [4.112, 3.984, 8.296], [5.928, 7.349, 8.244], [10.37, 1.303, 5.896], [7.326, 5.981, 10.273], [0.114, 2.741, 11.701], [1.483, 3.366, 7.588], [5.826, 7.554, 11.792], [4.866, 9.58, 10.634], [7.902, 2.729, 10.718], [3.501, 5.64, 10.281], [8.346, 4.826, 5.117], [5.659, 8.049, 14.805], [3.372, 5.222, 20.633], [10.371, -0.029, 20.63], [6.986, 6.467, 16.885], [6.871, 7.75, 20.442], [8.771, 1.289, 18.776], [8.605, 6.619, 18.86], [10.427, 8.005, 18.307], [5.332, 1.33, 18.891], [8.811, 3.763, 18.447], [0.118, 9.505, 11.63], [10.372, 3.748, 22.018], [6.975, 3.982, 16.634], [8.62, 2.455, 22.39], [3.082, 3.923, 16.4], [1.621, 1.085, 20.912], [1.661, 9.134, 18.534], [5.121, 7.707, 22.398], [3.372, 3.747, 22.015], [8.246, 2.577, 13.997], [5.123, 1.084, 20.912], [1.291, 1.344, 18.666], [1.064, 3.721, 18.053], [8.573, 9.073, 18.374], [3.37, 2.496, 20.429], [8.537, 0.012, 16.932], [4.948, 3.782, 18.241], [1.625, 4.895, 22.449], [3.371, -0.031, 20.626], [8.621, 6.34, 20.93], [1.621, 2.454, 22.383], [5.21, 0.175, 15.212], [7.375, 4.25, 14.579], [8.622, 10.151, 22.446], [10.372, 5.224, 20.637], [6.82, 7.905, 18.342], [10.37, 9.004, 22.025], [10.206, 2.582, 14.806], [5.184, 6.517, 18.772], [5.122, 2.453, 22.384], [10.364, 2.5, 20.431], [5.077, 0.118, 17.306], [5.122, 4.894, 22.448], [1.71, 0.063, 17.031], [10.362, 7.751, 20.443], [8.619, 7.708, 22.404], [5.499, 5.113, 14.857], [6.87, 2.498, 20.43], [7.336, 5.759, 13.055], [8.621, 1.088, 20.915], [6.837, 2.692, 18.309], [5.124, 6.336, 20.926], [6.873, 3.747, 22.018], [5.071, 9.065, 18.618], [10.42, 9.648, 16.732], [3.644, 6.587, 16.763], [8.705, 5.374, 17.232], [3.372, 9.003, 22.021], [6.874, 5.223, 20.634], [1.623, 10.15, 22.443], [2.999, 2.937, 18.285], [5.12, 10.15, 22.444], [1.619, 7.708, 22.396], [8.623, 4.896, 22.45], [5.203, 5.286, 16.891], [3.332, 7.864, 18.362], [6.872, 9.002, 22.024], [3.406, 1.326, 17.263], [1.622, 6.337, 20.926], [6.872, -0.03, 20.63], [3.369, 7.748, 20.441], [1.821, 7.062, 15.081], [3.332, 9.312, 16.666], [9.072, 7.403, 11.578], [7.907, 0.796, 13.224], [3.978, 7.204, 11.154], [1.692, 6.618, 18.76], [5.564, 6.6, 13.543], [9.756, 1.887, 16.623], [10.184, 0.816, 13.558], [4.794, 1.208, 13.607], [9.203, 4.827, 11.73], [10.216, 2.538, 18.46], [3.735, 7.921, 15.307], [1.621, 5.636, 16.51], [10.315, 6.534, 16.933], [9.16, 4.584, 15.341], [1.883, 7.619, 13.491], [6.869, 1.283, 16.949], [3.674, 2.621, 14.096]]}, "run_times": ["melt and quench of 2 cells with the learned potential PET-MAD, 64 runs (162 atoms): 1,965 to 5,062 s each on 4 vCPUs (AMD EPYC, Intel Xeon).", "r²SCAN relaxation, 128 runs (162 atoms): 95 to 1,274 s each on 16 vCPUs (AMD EPYC, Intel Xeon).", "HSE06 single point, 3 runs (162 atoms): 422 to 584 s each on 16 vCPUs (AMD EPYC)."]}